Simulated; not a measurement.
{"what": "the N 1s, Al 2p, W 4f and O 1s XPS lines at a defect", "defect": "N in place of O", "place": "1.2 Å from the electrode's outer plane at interface 1", "stack": "amorphous Al₂O₃ between W(110) electrodes with 6.2 more O per nm²", "series": ["XPS lines: Impurities in place of O at interface 1, in a stack of amorphous Al₂O₃ between W(110) electrodes with 6.2 more O per nm², by the element", "XPS lines: N in place of O at the interface, for amorphous Al₂O₃ between electrodes, by the electrode"], "model": "The clean cell has 259 atoms and an area of 114 Å², with sides of 10.4 and 11.0 Å. It repeats the electrode and the oxide with no vacuum, so it's a shorted capacitor with two interfaces, whose outer planes of metal are 19.1 Å apart. The electrode is 5 atomic planes of bcc W(110). It has r²SCAN's lattice. The oxide has 7 O atoms beyond its formula for each interface. So thin a glass lies partly in layers along the electrodes. The learned potential PET-MAD melted the oxide and cooled it over 19 ps to its bulk's density, with springs that kept the electrode whole and the layers from mixing. r²SCAN took the lowest of 3 such stacks, tried 14 local disturbances on it (none of the last round lowered it by over 0.06 eV), and relaxed its atoms and period. It is one model, and a real interface has many structures. A barrier comes from a straight line through the oxide's inner potentials, extended towards the metal, though in a glass they can bend. ", "method": "XPS binding energies by ΔSCF in VASP 6.6.1, with plane waves to 420 eV and PAW potentials, in the meta-GGA r²SCAN, the meta-GGA LAK and the GGA PBEsol, each self-consistent. A binding energy is the total energy with one core electron taken from one atom, less the ground state's, with the atoms held. The valence electrons relax about the hole. The hole is spherical and has no spin, and the other core electrons are frozen, so there are no multiplets, spin–orbit splittings, satellites or widths. The structures were relaxed beforehand in our DFT code's r²SCAN. The runs have the one k-point (¼, ¼, 0), 0.2 eV of Gaussian smearing and no spin. The electron goes to the Fermi level, so the cell stays neutral. The hole's periodic images are removed by this study's own model of a Gaussian charge between grounded plates, with the oxide's calculated optical permittivity. The metal's electrons screen the hole, partly on its own atom, whose gain is counted in the bands within about 1 eV of the Fermi level. Holes are made only in the metal and within about 5.5 Å of it, since in so small a cell a further one and its images can pull the oxide's conduction band down to the Fermi level. The defect has the lowest form that a search found near its site, from starts that were built by rule or proposed by learned potentials. It's named as it was built, and its bonds show what it became. Only a few of the added and near atoms have a hole. Most near ones were picked for a bond to an added atom or for the largest change of their potential in our DFT code, so they aren't typical. The Fermi level sets its charge. Its own images are removed by that model too, with the static permittivity and a charge that is fitted to the far atoms' levels. The PAW files are Al_GW, N, O and W_sv_GW. Where mixing didn't settle, a run went on by direct minimisation, and any error from FEXCP is that first try's.", "known_errors": "Against measurements, this study's HSE06 values (r²SCAN's at metals) were off on average by 0.32 eV (28.4%) in 55 shifts of atoms at interfaces or defects (with the right sign in 50 of the 51 of 0.3 eV or more), 0.33 eV (12.1%) in 16 shifts between layers (with the right sign in 16 of the 16 of 0.3 eV or more) and 0.42 eV (42% of a typical shift of 1 eV) in 38 lines counted from another element's or from a metal's Fermi level. Our marks are 25% with nine right signs in ten for each of the first two groups, and 0.5 eV for the third. By those, the first misses. Without GeO₂'s values, whose miss led us to change Ge's PAW file, the first group was 0.29 eV (26.6%) off, and the first misses. 49 more measured values have no calculated one. A measured peak's assignment to a bonding is itself often inferred, and some were measured on another shell, as Ga's and Ge's 3d. Of the shifts in the first two groups, W's 3 were 0.08 eV (22%) off, too small; O's 12 were 0.50 eV (32.1%) off. As a test of the frozen core, HSE06's shifts between gas molecules were set against all-electron ΔSCF in PySCF: N 1s was, on average over 5 shifts, 0.07 eV (2%) off; Al 2p was, on average over 2 shifts, 0.15 eV (12%) off; W 4f was, in one shift, 0.20 eV (5%) too large; O 1s was, on average over 15 shifts, 0.02 eV (1%) off. The oxide's binding energies include this model's interface dipole, and are probably too high: against 18 measurements, such stacks' barriers for electrons in our DFT code's HSE06 were 0.8 eV off on average (25%) with oxidised interfaces and 1.3 eV (42%) with stoichiometric ones, mostly too low. In r²SCAN, in two stacks on Ru, a 4 × 4 mesh of k-points lowered the metal's line by 0.12 to 0.13 eV, which can be most of a metal atom's shift, and six of the oxide's by up to 0.06 eV (6% of a shift of 1 eV). In four stacks, twice the area moved eight of the oxide's lines by −0.07 to +0.12 eV. It raised most those whose hole draws part of an electron into the oxide, as happens where the barrier is low. ", "conventions": "A shift is positive where the binding energy is higher, and counts from a layer's mean line in the clean stack: Al 2p and O 1s from that of the amorphous Al₂O₃ and W 4f from that of the electrode. A mean line is that of the layer's regular inner atoms, with their mean initial state and the mean screening of up to three of them. In the oxide they are those 3 to 5.5 Å from the metal, which screens them more than it would a thick film, and so unevenly that this zero is uncertain by a few tenths of an eV. A shift's initial-state part is that of the core's Kohn–Sham level in the ground state, and its final-state part is the rest, which comes from how the hole is screened. Each binding energy is calculated as a difference from the same line in a gas, and put on an absolute scale by the measured N 1s at 405.56 eV in NH₃ (as given in Huang, J. Chem. Theory Comput., 20, 7990, 2024), Al 2p at 79.33 eV in Al(C₅H₇O₂)₃ (as given in Schaaf, Lawrence Berkeley Laboratory preprint LBL-4176, 1975, on an old scale that is probably about 0.2 eV low), W 4f₇/₂ at 37.92 eV in W(CO)₆ (as given in Chen, Lawrence Berkeley Laboratory preprint LBL-11443, 1980) and O 1s at 539.9 eV in H₂O (as given in Huang, J. Chem. Theory Comput., 20, 7990, 2024). A shift uses no measured value. Bader charges are our DFT code's, in r²SCAN, without the hole. Atoms keep their numbers in the clean stack. A depth counts from the plane that divides two layers, which an interface's own atoms can lie on either side of. Added atoms follow the last. A change is an atom's binding energy with the defect, less its own in the clean stack. Places in Å count from the defect's centre, with z across the layers.", "mean_lines_of_the_clean_stack": [{"line": "W 4f", "layer": "electrode", "inner_atoms": 16, "of_which_a_hole_counts_in_the_mean": 1, "shift_eV": "the zero", "W 4f₇/₂ binding energy from the Fermi level, eV": {"r²SCAN": 31.12, "LAK": 31.19, "PBEsol": 31.16}, "standard_deviation_of_their_initial_state_shifts_in_PBEsol_eV": 0.02}, {"line": "Al 2p", "layer": "amorphous Al₂O₃", "inner_atoms": 24, "of_which_a_hole_counts_in_the_mean": 3, "shift_eV": "the zero", "Al 2p binding energy from the Fermi level, eV": {"r²SCAN": 75.48, "LAK": 75.54, "PBEsol": 75.42}, "standard_deviation_of_their_initial_state_shifts_in_PBEsol_eV": 0.29, "part of the line that is screening by the other layers, in the continuum model, eV": -0.61}, {"line": "O 1s", "layer": "amorphous Al₂O₃", "inner_atoms": 35, "of_which_a_hole_counts_in_the_mean": 3, "shift_eV": "the zero", "O 1s binding energy from the Fermi level, eV": {"r²SCAN": 532.08, "LAK": 532.12, "PBEsol": 532.11}, "standard_deviation_of_their_initial_state_shifts_in_PBEsol_eV": 0.33, "part of the line that is screening by the other layers, in the continuum model, eV": -0.52}], "the_same_atoms_in_the_clean_stack": [{"atom": "Al141", "place": "3.0 Å into the amorphous Al₂O₃ from the electrode's outer plane at interface 1", "bonds_angstrom": {"O121": 1.719, "O99": 1.736, "O191": 1.762, "O244": 1.788}, "bader_charge": 2.58, "Al 2p shift, eV": {"r²SCAN": -0.5, "LAK": -0.51, "PBEsol": -0.44}, "parts_of_PBEsol's_shift_eV": {"initial_state": -0.46, "final_state": 0.02}, "Al 2p binding energy from the Fermi level, eV": {"r²SCAN": 74.97, "LAK": 75.04, "PBEsol": 74.98}, "its_gain_of_electrons_with_the_hole_in_r²SCAN": 0.01}, {"atom": "W75", "place": "in the electrode's outer plane at interface 1", "bonds_angstrom": {"O246": 2.036, "O251": 2.128, "O244": 2.22, "W71": 2.661, "W58": 2.767, "W55": 2.858, "W70": 3.14, "W51": 3.228, "W62": 3.254}, "bader_charge": 0.84, "W 4f shift, eV": {"r²SCAN": 0.58, "LAK": 0.58, "PBEsol": 0.56}, "parts_of_PBEsol's_shift_eV": {"initial_state": 0.65, "final_state": -0.09}, "W 4f₇/₂ binding energy from the Fermi level, eV": {"r²SCAN": 31.7, "LAK": 31.77, "PBEsol": 31.72}}, {"atom": "O121", "place": "3.3 Å into the amorphous Al₂O₃ from the electrode's outer plane at interface 1", "bonds_angstrom": {"Al141": 1.719, "Al167": 1.799, "Al150": 1.826}, "bond_angles_degrees": [95, 120, 145], "bader_charge": -1.74, "O 1s shift, eV": {"r²SCAN": -0.04, "LAK": 0.0, "PBEsol": -0.06}, "parts_of_PBEsol's_shift_eV": {"initial_state": -0.1, "final_state": 0.04}, "O 1s binding energy from the Fermi level, eV": {"r²SCAN": 532.04, "LAK": 532.12, "PBEsol": 532.05}, "its_gain_of_electrons_with_the_hole_in_r²SCAN": 0.0}], "with_the_defect": [{"place": "1.2 Å outside the electrode's outer plane at interface 1", "new_bonds_angstrom": {"W72–N260": 2.04, "W75–N260": 2.13, "W79–N260": 2.06, "Al141–N260": 1.84}, "atoms_with_a_hole": [{"atom": "N260", "which": "added", "place": "1.2 Å outside the electrode's outer plane at interface 1", "bonds_angstrom": {"Al141": 1.836, "W72": 2.039, "W79": 2.057, "W75": 2.133}, "bader_charge": -1.75, "N 1s binding energy from the Fermi level, eV": {"r²SCAN": 396.73, "LAK": 396.63, "PBEsol": 397.07}}, {"atom": "Al141", "which": "bonded to the added N", "place": "3.0 Å into the amorphous Al₂O₃ from the electrode's outer plane at interface 1", "bonds_angstrom": {"O121": 1.728, "O99": 1.748, "O191": 1.78, "N260": 1.836}, "bader_charge": 2.56, "Al 2p shift, eV": {"r²SCAN": -1.17, "LAK": -1.19, "PBEsol": -1.07}, "parts_of_PBEsol's_shift_eV": {"initial_state": -0.9, "final_state": -0.17}, "Al 2p binding energy from the Fermi level, eV": {"r²SCAN": 74.3, "LAK": 74.36, "PBEsol": 74.35}, "its_gain_of_electrons_with_the_hole_in_r²SCAN": 0.02, "change_eV": {"r²SCAN": -0.67, "LAK": -0.68, "PBEsol": -0.64}, "parts_of_PBEsol's_change_eV": {"initial_state": -0.45, "final_state": -0.19}}, {"atom": "W75", "which": "bonded to the added N", "place": "in the electrode's outer plane at interface 1", "bonds_angstrom": {"O246": 2.055, "N260": 2.133, "O251": 2.143, "W71": 2.692, "W58": 2.78, "W55": 2.843, "W70": 3.162, "W51": 3.231, "W62": 3.242}, "bader_charge": 0.94, "W 4f shift, eV": {"r²SCAN": 0.5, "LAK": 0.5, "PBEsol": 0.47}, "parts_of_PBEsol's_shift_eV": {"initial_state": 0.54, "final_state": -0.07}, "W 4f₇/₂ binding energy from the Fermi level, eV": {"r²SCAN": 31.61, "LAK": 31.69, "PBEsol": 31.63}, "change_eV": {"r²SCAN": -0.09, "LAK": -0.08, "PBEsol": -0.09}, "parts_of_PBEsol's_change_eV": {"initial_state": -0.11, "final_state": 0.02}}, {"atom": "O121", "which": "2.8 Å from the defect's centre", "place": "3.3 Å into the amorphous Al₂O₃ from the electrode's outer plane at interface 1", "bonds_angstrom": {"Al141": 1.728, "Al167": 1.792, "Al150": 1.823}, "bond_angles_degrees": [95, 120, 145], "bader_charge": -1.74, "O 1s shift, eV": {"r²SCAN": -0.24, "LAK": -0.19, "PBEsol": -0.25}, "parts_of_PBEsol's_shift_eV": {"initial_state": -0.27, "final_state": 0.02}, "O 1s binding energy from the Fermi level, eV": {"r²SCAN": 531.84, "LAK": 531.93, "PBEsol": 531.86}, "its_gain_of_electrons_with_the_hole_in_r²SCAN": 0.0, "change_eV": {"r²SCAN": -0.2, "LAK": -0.19, "PBEsol": -0.19}, "parts_of_PBEsol's_change_eV": {"initial_state": -0.17, "final_state": -0.02}}], "near_atoms_angstrom": {"N260": [0.0, 0.0, 0.0], "Al141": [-0.52, 0.12, 1.76], "W72": [-1.48, -0.4, -1.35], "W79": [1.04, -1.17, -1.33], "W75": [0.86, 1.63, -1.08], "O246": [2.16, 1.32, 0.48], "O121": [-1.04, -1.48, 2.12], "O251": [-0.25, 2.83, 0.31], "Al91": [2.3, 0.09, 1.79], "O191": [0.8, 0.82, 2.73], "O99": [-1.65, 1.41, 2.08], "W68": [-1.81, 2.44, -1.22], "O210": [1.83, -1.55, 2.36], "W55": [-0.34, 0.6, -3.45], "W76": [-1.31, -3.05, -1.23], "W74": [3.48, 0.81, -1.0], "Al196": [-0.5, 2.96, 2.19]}, "PBEsol's initial-state changes of the near atoms' lines, with no hole, eV": {"Al141 2p": -0.45, "W72 4f": -0.07, "W79 4f": -0.11, "W75 4f": -0.11, "O246 1s": -0.13, "O121 1s": -0.17, "O251 1s": -0.05, "Al91 2p": -0.08, "O191 1s": -0.14, "O99 1s": -0.15, "W68 4f": 0.02, "O210 1s": -0.08, "W55 4f": -0.02, "W76 4f": 0.02, "W74 4f": -0.02, "Al196 2p": -0.06}}], "agreement_of_the_functionals_on_the_changes": {"margin": 0.1, "all methods": {"on_each_atom's_sign": {"agree": 2, "disagree": 0, "too_close_to_tell": 1}, "on_each_pair's_order": {"agree": 2, "disagree": 0, "too_close_to_tell": 1}}, "LAK against r²SCAN": {"on_each_atom's_sign": {"agree": 2, "disagree": 0, "too_close_to_tell": 1}, "on_each_pair's_order": {"agree": 3, "disagree": 0}, "mean_difference": 0.00333, "mean_absolute_difference_as_percent_of_the_mean_size": 3.1, "mean_absolute_difference_in_changes_between_atoms_as_percent_of_their_mean_size": 3.4}, "PBEsol against r²SCAN": {"on_each_atom's_sign": {"agree": 2, "disagree": 0, "too_close_to_tell": 1}, "on_each_pair's_order": {"agree": 2, "disagree": 0, "too_close_to_tell": 1}, "mean_difference": 0.0133, "mean_absolute_difference_as_percent_of_the_mean_size": 4.2, "mean_absolute_difference_in_changes_between_atoms_as_percent_of_their_mean_size": 5.2}}, "median minutes for one hole on 32 CPUs, with each functional starting from the last one's orbitals": {"PBEsol": 11.6, "r²SCAN": 6.6, "LAK": 10.2}, "run_times": ["single points of the ground state in VASP, in PBEsol, then r²SCAN, then LAK, 2 runs (259 atoms): 1,497 to 1,921 s each on 32 vCPUs (AMD EPYC).", "single points with a core hole in VASP, in PBEsol, then r²SCAN, then LAK, 14 runs (259 atoms): 983 to 3,867 s each on 32 vCPUs (AMD EPYC, Intel Xeon)."]}